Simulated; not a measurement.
{"series": "the step X–Y + H₂ → X–H + H–Y (X and Y are the bond's own atoms), at the bonds of one interface in a stack of amorphous HfO₂ on amorphous In₃GaZn₂O₈, at interface 2, amorphous In₃GaZn₂O₈ over amorphous HfO₂", "what_changes": "the bond", "about": "These values are gathered from the members' own records, and the series may have further members that aren't given here. A pair of members is compared in the methods that have both. The methods disagree on it if two put it in opposite orders, each by more than any stated margin, and it's otherwise too close to tell if one is within that margin. Signs are counted likewise. A percentage is null where the mean size is within the margin. Agreement between methods doesn't show that they're right.", "quantities": [{"quantity": "the barrier from the start, in eV", "methods_and_checks": ["Plane-wave PAW DFT, with waves that fade out about a cutoff of 510 eV and end at 561, the one k-point (¼, ¼, ¼) and 0.01 eV of Gaussian smearing. A learned potential proposed each route, and r²SCAN and HSE06 each relaxed its ends and its elastic band, unless a member's note says otherwise. The other hybrids are single points on HSE06's path, and the other functionals on r²SCAN's. Each member has its own lowest route, so the partner atoms can differ, as well as what the series changes. A route has a start and an end. Each is this route's own local minimum, with the reactants or the products side by side, and their lowest form can lie well under it. Against 10 measured activation energies of H₂'s reaction with dangling bonds and of the H's loss, with zero-point terms, HSE06 was 0.35 eV off on average (16% of their size). That missed our marks, but beat predicting no change between like cases. The others' mean misses were: HISS 0.36 eV (17%), r²SCAN 0.39 eV (18%). At the Si and Ge of a channel, its barriers counted from H₂ in the gas were on average 0.33 eV too low (21%), and its energies to free an H atom 0.48 eV too high (18%). Some of the measured barriers count from H₂ dissolved in the oxide, which could move that first error by 0.1 eV (6%) either way. Those are all in Si, SiGe, SiC or SiO₂, and no other material's, passivant's or step's energy was checked."], "members": [{"member": "one of the stack's own Hf–O bonds, at Hf145–O67, 1.7 Å into the amorphous HfO₂ from interface 2, amorphous In₃GaZn₂O₈ over amorphous HfO₂", "note": "The two paths differ in whether In39–O102 changes, so some of the functionals' spread may come from that.", "HSE06": 1.17, "HISS": 1.32, "r²SCAN": 1.13, "r²SCAN+rVV10": 1.13, "RPBE": 1.04}, {"member": "one of the stack's own Zn–O bonds, at Zn53–O99, 0.4 Å into the amorphous HfO₂ from interface 2, amorphous In₃GaZn₂O₈ over amorphous HfO₂", "note": "In HSE06 and r²SCAN no part of the molecule ends on the bond's own Zn53.", "HSE06": 0.92, "HISS": 1.07, "r²SCAN": 0.86, "r²SCAN+rVV10": 0.85, "RPBE": 0.75}], "agreement": {"margin": 0.05, "all methods": {"on_each_member's_sign": {"agree": 2, "disagree": 0}, "on_each_pair's_order": {"agree": 1, "disagree": 0}}, "HISS against HSE06": {"on_each_member's_sign": {"agree": 2, "disagree": 0}, "on_each_pair's_order": {"agree": 1, "disagree": 0}, "mean_difference": 0.15, "mean_absolute_difference_as_percent_of_the_mean_size": 14.4, "mean_absolute_difference_in_changes_between_members_as_percent_of_their_mean_size": 0.0}, "r²SCAN against HSE06": {"on_each_member's_sign": {"agree": 2, "disagree": 0}, "on_each_pair's_order": {"agree": 1, "disagree": 0}, "mean_difference": -0.05, "mean_absolute_difference_as_percent_of_the_mean_size": 4.8, "mean_absolute_difference_in_changes_between_members_as_percent_of_their_mean_size": 8.0}, "r²SCAN+rVV10 against HSE06": {"on_each_member's_sign": {"agree": 2, "disagree": 0}, "on_each_pair's_order": {"agree": 1, "disagree": 0}, "mean_difference": -0.055, "mean_absolute_difference_as_percent_of_the_mean_size": 5.3, "mean_absolute_difference_in_changes_between_members_as_percent_of_their_mean_size": 12.0}, "RPBE against HSE06": {"on_each_member's_sign": {"agree": 2, "disagree": 0}, "on_each_pair's_order": {"agree": 1, "disagree": 0}, "mean_difference": -0.15, "mean_absolute_difference_as_percent_of_the_mean_size": 14.4, "mean_absolute_difference_in_changes_between_members_as_percent_of_their_mean_size": 16.0}}}, {"quantity": "the reverse barrier, in eV", "methods_and_checks": ["Plane-wave PAW DFT, with waves that fade out about a cutoff of 510 eV and end at 561, the one k-point (¼, ¼, ¼) and 0.01 eV of Gaussian smearing. A learned potential proposed each route, and r²SCAN and HSE06 each relaxed its ends and its elastic band, unless a member's note says otherwise. The other hybrids are single points on HSE06's path, and the other functionals on r²SCAN's. Each member has its own lowest route, so the partner atoms can differ, as well as what the series changes. A route has a start and an end. Each is this route's own local minimum, with the reactants or the products side by side, and their lowest form can lie well under it. Against 10 measured activation energies of H₂'s reaction with dangling bonds and of the H's loss, with zero-point terms, HSE06 was 0.35 eV off on average (16% of their size). That missed our marks, but beat predicting no change between like cases. The others' mean misses were: HISS 0.36 eV (17%), r²SCAN 0.39 eV (18%). At the Si and Ge of a channel, its barriers counted from H₂ in the gas were on average 0.33 eV too low (21%), and its energies to free an H atom 0.48 eV too high (18%). Some of the measured barriers count from H₂ dissolved in the oxide, which could move that first error by 0.1 eV (6%) either way. Those are all in Si, SiGe, SiC or SiO₂, and no other material's, passivant's or step's energy was checked."], "members": [{"member": "one of the stack's own Hf–O bonds, at Hf145–O67, 1.7 Å into the amorphous HfO₂ from interface 2, amorphous In₃GaZn₂O₈ over amorphous HfO₂", "note": "The two paths differ in whether In39–O102 changes, so some of the functionals' spread may come from that.", "HSE06": 0.6, "HISS": 0.68, "r²SCAN": 0.49, "r²SCAN+rVV10": 0.48, "RPBE": 0.46}, {"member": "one of the stack's own Zn–O bonds, at Zn53–O99, 0.4 Å into the amorphous HfO₂ from interface 2, amorphous In₃GaZn₂O₈ over amorphous HfO₂", "note": "In HSE06 and r²SCAN no part of the molecule ends on the bond's own Zn53.", "HSE06": 0.9, "HISS": 1.0, "r²SCAN": 0.8, "r²SCAN+rVV10": 0.79, "RPBE": 0.66}], "agreement": {"margin": 0.05, "all methods": {"on_each_member's_sign": {"agree": 2, "disagree": 0}, "on_each_pair's_order": {"agree": 1, "disagree": 0}}, "HISS against HSE06": {"on_each_member's_sign": {"agree": 2, "disagree": 0}, "on_each_pair's_order": {"agree": 1, "disagree": 0}, "mean_difference": 0.09, "mean_absolute_difference_as_percent_of_the_mean_size": 12.0, "mean_absolute_difference_in_changes_between_members_as_percent_of_their_mean_size": 6.7}, "r²SCAN against HSE06": {"on_each_member's_sign": {"agree": 2, "disagree": 0}, "on_each_pair's_order": {"agree": 1, "disagree": 0}, "mean_difference": -0.105, "mean_absolute_difference_as_percent_of_the_mean_size": 14.0, "mean_absolute_difference_in_changes_between_members_as_percent_of_their_mean_size": 3.3}, "r²SCAN+rVV10 against HSE06": {"on_each_member's_sign": {"agree": 2, "disagree": 0}, "on_each_pair's_order": {"agree": 1, "disagree": 0}, "mean_difference": -0.115, "mean_absolute_difference_as_percent_of_the_mean_size": 15.3, "mean_absolute_difference_in_changes_between_members_as_percent_of_their_mean_size": 3.3}, "RPBE against HSE06": {"on_each_member's_sign": {"agree": 2, "disagree": 0}, "on_each_pair's_order": {"agree": 1, "disagree": 0}, "mean_difference": -0.19, "mean_absolute_difference_as_percent_of_the_mean_size": 25.3, "mean_absolute_difference_in_changes_between_members_as_percent_of_their_mean_size": 33.3}}}, {"quantity": "the reaction energy, in eV", "methods_and_checks": ["Plane-wave PAW DFT, with waves that fade out about a cutoff of 510 eV and end at 561, the one k-point (¼, ¼, ¼) and 0.01 eV of Gaussian smearing. A learned potential proposed each route, and r²SCAN and HSE06 each relaxed its ends and its elastic band, unless a member's note says otherwise. The other hybrids are single points on HSE06's path, and the other functionals on r²SCAN's. Each member has its own lowest route, so the partner atoms can differ, as well as what the series changes. A route has a start and an end. Each is this route's own local minimum, with the reactants or the products side by side, and their lowest form can lie well under it. Against 10 measured activation energies of H₂'s reaction with dangling bonds and of the H's loss, with zero-point terms, HSE06 was 0.35 eV off on average (16% of their size). That missed our marks, but beat predicting no change between like cases. The others' mean misses were: HISS 0.36 eV (17%), r²SCAN 0.39 eV (18%). At the Si and Ge of a channel, its barriers counted from H₂ in the gas were on average 0.33 eV too low (21%), and its energies to free an H atom 0.48 eV too high (18%). Some of the measured barriers count from H₂ dissolved in the oxide, which could move that first error by 0.1 eV (6%) either way. Those are all in Si, SiGe, SiC or SiO₂, and no other material's, passivant's or step's energy was checked."], "members": [{"member": "one of the stack's own Hf–O bonds, at Hf145–O67, 1.7 Å into the amorphous HfO₂ from interface 2, amorphous In₃GaZn₂O₈ over amorphous HfO₂", "note": "The two paths differ in whether In39–O102 changes, so some of the functionals' spread may come from that.", "HSE06": 0.57, "HISS": 0.64, "r²SCAN": 0.65, "r²SCAN+rVV10": 0.65, "RPBE": 0.58}, {"member": "one of the stack's own Zn–O bonds, at Zn53–O99, 0.4 Å into the amorphous HfO₂ from interface 2, amorphous In₃GaZn₂O₈ over amorphous HfO₂", "note": "In HSE06 and r²SCAN no part of the molecule ends on the bond's own Zn53.", "HSE06": 0.02, "HISS": 0.07, "r²SCAN": 0.06, "r²SCAN+rVV10": 0.06, "RPBE": 0.08}], "agreement": {"margin": 0.05, "all methods": {"on_each_member's_sign": {"agree": 1, "disagree": 0, "too_close_to_tell": 1}, "on_each_pair's_order": {"agree": 1, "disagree": 0}}, "HISS against HSE06": {"on_each_member's_sign": {"agree": 1, "disagree": 0, "too_close_to_tell": 1}, "on_each_pair's_order": {"agree": 1, "disagree": 0}, "mean_difference": 0.06, "mean_absolute_difference_as_percent_of_the_mean_size": 20.3, "mean_absolute_difference_in_changes_between_members_as_percent_of_their_mean_size": 3.6}, "r²SCAN against HSE06": {"on_each_member's_sign": {"agree": 1, "disagree": 0, "too_close_to_tell": 1}, "on_each_pair's_order": {"agree": 1, "disagree": 0}, "mean_difference": 0.06, "mean_absolute_difference_as_percent_of_the_mean_size": 20.3, "mean_absolute_difference_in_changes_between_members_as_percent_of_their_mean_size": 7.3}, "r²SCAN+rVV10 against HSE06": {"on_each_member's_sign": {"agree": 1, "disagree": 0, "too_close_to_tell": 1}, "on_each_pair's_order": {"agree": 1, "disagree": 0}, "mean_difference": 0.06, "mean_absolute_difference_as_percent_of_the_mean_size": 20.3, "mean_absolute_difference_in_changes_between_members_as_percent_of_their_mean_size": 7.3}, "RPBE against HSE06": {"on_each_member's_sign": {"agree": 1, "disagree": 0, "too_close_to_tell": 1}, "on_each_pair's_order": {"agree": 1, "disagree": 0}, "mean_difference": 0.035, "mean_absolute_difference_as_percent_of_the_mean_size": 11.9, "mean_absolute_difference_in_changes_between_members_as_percent_of_their_mean_size": 9.1}}}, {"quantity": "the top's height over the separated reactants, with the site neutral, any molecule in the gas and any carrier at the band edge of amorphous In₃GaZn₂O₈, in eV", "methods_and_checks": ["Plane-wave PAW DFT, with waves that fade out about a cutoff of 510 eV and end at 561, the one k-point (¼, ¼, ¼) and 0.01 eV of Gaussian smearing. A learned potential proposed each route, and r²SCAN and HSE06 each relaxed its ends and its elastic band, unless a member's note says otherwise. The other hybrids are single points on HSE06's path, and the other functionals on r²SCAN's. Each member has its own lowest route, so the partner atoms can differ, as well as what the series changes. A route has a start and an end. Each is this route's own local minimum, with the reactants or the products side by side, and their lowest form can lie well under it. Against 10 measured activation energies of H₂'s reaction with dangling bonds and of the H's loss, with zero-point terms, HSE06 was 0.35 eV off on average (16% of their size). That missed our marks, but beat predicting no change between like cases. The others' mean misses were: HISS 0.36 eV (17%), r²SCAN 0.39 eV (18%). At the Si and Ge of a channel, its barriers counted from H₂ in the gas were on average 0.33 eV too low (21%), and its energies to free an H atom 0.48 eV too high (18%). Some of the measured barriers count from H₂ dissolved in the oxide, which could move that first error by 0.1 eV (6%) either way. Those are all in Si, SiGe, SiC or SiO₂, and no other material's, passivant's or step's energy was checked."], "members": [{"member": "one of the stack's own Hf–O bonds, at Hf145–O67, 1.7 Å into the amorphous HfO₂ from interface 2, amorphous In₃GaZn₂O₈ over amorphous HfO₂", "note": "The two paths differ in whether In39–O102 changes, so some of the functionals' spread may come from that.", "HSE06": 2.07, "HISS": 2.12, "r²SCAN": 1.99, "r²SCAN+rVV10": 1.86, "RPBE": 2.44}, {"member": "one of the stack's own Zn–O bonds, at Zn53–O99, 0.4 Å into the amorphous HfO₂ from interface 2, amorphous In₃GaZn₂O₈ over amorphous HfO₂", "note": "In HSE06 and r²SCAN no part of the molecule ends on the bond's own Zn53.", "HSE06": 1.82, "HISS": 1.87, "r²SCAN": 1.71, "r²SCAN+rVV10": 1.58, "RPBE": 2.15}], "agreement": {"margin": 0.05, "all methods": {"on_each_member's_sign": {"agree": 2, "disagree": 0}, "on_each_pair's_order": {"agree": 1, "disagree": 0}}, "HISS against HSE06": {"on_each_member's_sign": {"agree": 2, "disagree": 0}, "on_each_pair's_order": {"agree": 1, "disagree": 0}, "mean_difference": 0.05, "mean_absolute_difference_as_percent_of_the_mean_size": 2.6, "mean_absolute_difference_in_changes_between_members_as_percent_of_their_mean_size": 0.0}, "r²SCAN against HSE06": {"on_each_member's_sign": {"agree": 2, "disagree": 0}, "on_each_pair's_order": {"agree": 1, "disagree": 0}, "mean_difference": -0.095, "mean_absolute_difference_as_percent_of_the_mean_size": 4.9, "mean_absolute_difference_in_changes_between_members_as_percent_of_their_mean_size": 12.0}, "r²SCAN+rVV10 against HSE06": {"on_each_member's_sign": {"agree": 2, "disagree": 0}, "on_each_pair's_order": {"agree": 1, "disagree": 0}, "mean_difference": -0.225, "mean_absolute_difference_as_percent_of_the_mean_size": 11.6, "mean_absolute_difference_in_changes_between_members_as_percent_of_their_mean_size": 12.0}, "RPBE against HSE06": {"on_each_member's_sign": {"agree": 2, "disagree": 0}, "on_each_pair's_order": {"agree": 1, "disagree": 0}, "mean_difference": 0.35, "mean_absolute_difference_as_percent_of_the_mean_size": 18.0, "mean_absolute_difference_in_changes_between_members_as_percent_of_their_mean_size": 16.0}}}]}